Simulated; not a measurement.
{"formula": "V4RuIr5", "space_group": "P4/mmm", "property": "Mössbauer parameters", "of": {"nucleus": "193Ir"}, "method": {"name": "r²SCAN", "program": "dft", "known_error": "These runs use's own PAW data, which differ from the ground state's."}, "notes": ["Spin–orbit coupling is left out, which can move the gradients at and beside Ir. In our tests it moved some heavy elements' by next to nothing, and Bi's in Bi₂Se₃ by over half."], "structure": {"cell": {"a": 2.714, "c": 18.577}, "sites": [["V", "2g", 0, 0, 0.2036], ["V", "2g", 0, 0, 0.4011], ["Ru", "1a", 0, 0, 0], ["Ir", "1d", 0.5, 0.5, 0.5], ["Ir", "2h", 0.5, 0.5, 0.1022], ["Ir", "2h", 0.5, 0.5, 0.3022]], "relaxed_in": "r²SCAN", "starting_structure": "a calculated one from the Alexandria database"}, "values": {"sites": {"Ir1": {"isomer_shift_mm_per_s": 1.41, "quadrupole_splitting_mm_per_s": 2.02, "Vzz_1e21_V_per_m2": 13.1, "asymmetry": 0, "Vzz_axis": "along c"}, "Ir2": {"isomer_shift_mm_per_s": 1.02, "quadrupole_splitting_mm_per_s": 0.57, "Vzz_1e21_V_per_m2": 3.7, "asymmetry": 0, "Vzz_axis": "along c"}, "Ir3": {"isomer_shift_mm_per_s": 1.43, "quadrupole_splitting_mm_per_s": 1.74, "Vzz_1e21_V_per_m2": 11.3, "asymmetry": 0, "Vzz_axis": "along c"}}, "mean_isomer_shift_mm_per_s": 1.26}, "ground_state": {"method": "r²SCAN", "program": "dft", "energy_above_hull_meV_per_atom": 92, "magnetic_order": "none"}, "notes_on_the_results": {"notes": ["The parameters are for atoms at rest. Velocities are for the γ ray of 73 keV. The splitting has the sign of eQVzz, for the ground level's tabulated quadrupole moment Q of +751 mb (Stone, IAEA, INDC(NDS)-0833, 2021). A site's number counts its element's sites in the structure's order.", "By Löwdin's projections in the DFT code, Ir1's d orbitals hold 7.94 electrons, and dxy + dx²−y² − (dxz + dyz)/2 − dz² is −0.03, with z along the axis of Vzz; Ir2's d orbitals hold 7.88 electrons, and dxy + dx²−y² − (dxz + dyz)/2 − dz² is −0.02, with z along the axis of Vzz; Ir3's d orbitals hold 7.93 electrons, and dxy + dx²−y² − (dxz + dyz)/2 − dz² is −0.04, with z along the axis of Vzz. These counts move charge from anions to cations, so they compare only between sites with like neighbours, and to about 0.03 electron. A positive imbalance makes Vzz more positive, but uneven p orbitals, which aren't counted, often outweigh it.", "The isomer shift is against Ir metal, from the density at the nucleus by a straight line that is fitted to the measured shifts of 7 sites. So few sites make the known error itself unsure, and five of them are complex ions, which we calculated in salts of our own choice."]}, "run_times": {"this_property": ["r²SCAN single point with electric field gradients (10 atoms, 2,700 k-points): 62 s on 4 vCPUs (Intel Xeon).", "r²SCAN single point with electric field gradients on a coarser k-mesh as a check (10 atoms, 1,352 k-points): 38 s on 4 vCPUs (Intel Xeon).", "r²SCAN single point (10 atoms, 676 k-points): 58 s on 4 vCPUs (Intel Xeon).", "Together these used 11 vCPU-minutes."]}}